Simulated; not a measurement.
{"formula": "Mn2P5O16", "space_group": "P2/c", "property": "effective masses", "method": {"name": "r²SCAN+U without spin–orbit coupling or phonons, as the bare bands' conductivity masses, averaged over each edge's carriers at 300 K", "program": "The DFT code and BoltzTraP2 26.3.1"}, "notes": ["A carrier's mass is the harmonic mean over directions.", "The distance to the next band is the least at one k-point, among the states within 0.1 eV of the edge.", "A density-of-states mass is that of one band with both spins which would hold as many carriers.", "The moments are held in their order, which a real crystal may have lost at 300 K. Another order, even of nearly the same energy, can halve or double a heavy mass.", "These masses can depend strongly on the U, and with the same U two codes differed by a quarter in one of our tests. Real carriers in such a crystal may hop as small polarons, which are left out.", "The remaining notes are on the crystal's structure and ground state.", "In our tests on oxides, the gap in r²SCAN with a U missed measured ones by 0.5 eV on average, and was about as often too wide as too narrow.", "r²SCAN+U can choose the wrong magnetic order, or give one to a crystal that really has none."], "caution": "Some of these results are doubtful; see the notes after them.", "values": {"electron_mass_mₑ": 9.5, "electron_masses_by_direction_mₑ": {"at 7° from [101]": 4.3, "along b": 20, "at 22° from a": 32}, "electron_density_of_states_mass_mₑ": 5.6, "effective_density_of_conduction_states_at_300_K_per_cm3": 3.3e+20, "conduction_bottom_at": "Γ", "distance_to_the_next_conduction_band_of_its_spin_eV": 0.0, "distance_to_the_conduction_bottom_of_the_other_spin_eV": 2.43, "hole_mass_mₑ": 4.2, "hole_masses_by_direction_mₑ": {"at 16° from the normal to the ab plane": 1.6, "at 16° from a": 15, "along b": 31}, "hole_density_of_states_mass_mₑ": 4.6, "effective_density_of_valence_states_at_300_K_per_cm3": 2.5e+20, "valence_top_at": "Γ", "distance_to_the_next_valence_band_of_its_spin_eV": 0.0, "distance_to_the_valence_top_of_the_other_spin_eV": 1.61}, "structure": {"cell": {"a": 4.918, "b": 6.61, "c": 18.838, "beta": 90.14}, "sites": [["Mn", "4g", 0.2508, 0.1768, 0.4068], ["P", "2e", 0, 0.2518, 0.25], ["P", "4g", 0.2399, 0.1272, 0.5762], ["P", "4g", 0.2628, 0.4561, 0.1312], ["O", "4g", 0.0538, 0.0558, 0.9298], ["O", "4g", 0.0662, 0.3514, 0.0828], ["O", "4g", 0.1467, 0.131, 0.3048], ["O", "4g", 0.2052, 0.4039, 0.2124], ["O", "4g", 0.2191, 0.3099, 0.6334], ["O", "4g", 0.3478, 0.2168, 0.5084], ["O", "4g", 0.4242, 0.0247, 0.1126], ["O", "4g", 0.44, 0.4193, 0.3827]], "relaxed_in": "r²SCAN+U (U = 1.7 eV on Mn)", "starting_structure": "a calculated one from the Materials Project"}, "ground_state": {"method": "r²SCAN+U", "program": "dft", "energy_above_hull_meV_per_atom": 14, "magnetic_order": "ferromagnetic", "kind_of_order_is_decided_in_this_method": false}, "notes_on_the_results": {"notes": ["The real crystal may be a metal, without these band edges.", "A check of the slopes at some points suggests that the interpolation makes the electrons about 13% too heavy.", "The remaining notes are on the crystal's structure and ground state.", "The magnetic order is undecided, since the lowest states are too close to rank with confidence.", "The gap depends on the order: in r²SCAN+U and on the same k-points, another state, with opposed spins and no net moment, has a gap that is 0.05 eV wider."], "on_the_method": {"known_error": "We have no test on magnets or on bands as narrow as its electrons' and holes', whose masses depend strongly on the functional and the U, and whose real carriers often hop as small polarons."}}, "run_times": {"this_property": ["r²SCAN+U single point with band energies, 6 runs (46 atoms, 64 k-points, spin-polarised): from 57 s (bands at 33 k-points) to 3.8 min (bands at 320 k-points) on 16 vCPUs, summing to 15 min.", "BoltzTraP2, band interpolation and Boltzmann transport (46 atoms, 4 bands, 567 irreducible k-points): 14 s on 4 vCPUs (AMD EPYC).", "Together these used 4.1 vCPU-hours."]}}